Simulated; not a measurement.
{"fragment": "CHC(O)O", "formula": "C2HO2", "face": "Ir(100)", "about": "Part of a network of reactions for the thermal atomic layer deposition of Ir on itself. The slab was cut from the crystal at rev-vdW-DF2's lattice (a = 3.859 Å), and is 7.7 Å thick, with its lowest 60% of atoms held. In rev-vdW-DF2 its surface energy is 22% above that of the lowest face that was tried, (111). In rev-vdW-DF2's tests of this slab with Cl, CO and an adatom, a finer k-mesh than the energies' moved an energy of adsorption by up to 0.009 eV (0.5%), a wider cell (where the site was the same) by 0.02 eV (0.9%), and more held layers by 0.06 eV (3.3%), where the percentages are of those energies' mean size. This face is as it was cut. A real clean Ir(100) takes on a denser, nearly hexagonal top layer, which many adsorbates undo, and which wasn't calculated.", "method": "Plane-wave PAW DFT. rev-vdW-DF2 made the structures and vibrations, from starts that learned potentials proposed, and r²SCAN+rVV10, optB88-vdW and RPBE are single points on those structures. optB88-vdW is close kin to rev-vdW-DF2, so their agreement shows little, and RPBE has no dispersion, so it binds large fragments too weakly. A star marks what is adsorbed. Each fragment is alone in its cell on a clean face, where a film that grows is crowded and rough. Energies are electronic, with no zero-point energy unless they say so. The slab is Ir80, with its lowest 48 atoms held, in a cell of 1.19 nm² by 25 Å, with a dipole correction. Its k-mesh is 2×2 shifted for structures and 3×3 shifted for energies, which are extrapolated from a Gaussian smearing of 0.2 eV. Each energy had a search for lower electronic states. rev-vdW-DF2's also tested for a magnet, and the other methods have spin only where it found one. Free molecules and solids were relaxed in rev-vdW-DF2 too, in cells and meshes of their own, and each method has one cutoff for them and the slab. Atoms count as bonded within 1.22 times the sum of their covalent radii plus 0.1 Å, and hollows of different stacking aren't told apart. Wavenumbers are with the slab held still, so by the reduced mass the stretch of a bond to one of its atoms is too low, by up to about half where that atom is much the lighter.", "search": "The learned potential PET-MAD relaxed 112 starts, which were made by docking it at random sites. It then tried 64 changes to the lowest. Another learned potential relaxed 144 more starts. DFT relaxed 2 of the proposed structures.", "known_errors": ["Against 9 binding energies of H, O and small molecules on Ru, Rh and Ir, derived from measurements, the mean absolute error was 0.33 eV (29% of the mean size) in rev-vdW-DF2, 0.49 (43%) in r²SCAN+rVV10, 0.33 (29%) in optB88-vdW and 0.29 (25%) in RPBE. In rev-vdW-DF2, all of them were too strong. RPBE's error is mostly that of NH₃ and two alkanes, which it binds too weakly or not at all. In rev-vdW-DF2, 7 differences between them of over 0.2 eV (0.61 on average) were 25% off, and 100% had the right sign. So rev-vdW-DF2 missed our pass mark (0.2 eV and 25%, with differences under 50% off and 85% right in sign). Trends between faces are barely tested. No measured case had a halogen, a precursor or a large ligand, or was on Mo or a compound.", "A random 75 early fragments were searched again, about three times as hard and from another seed. In rev-vdW-DF2 that found a state over 0.1 eV lower (3% of a mean formation energy) in 6 of them, by at most 0.8 eV. The larger ones among them had had about 50 to 65 starts on PET-MAD, where later ones have 112."], "first_starts_that_became_something_else_on_PET-MAD": {"CC(O)O* + H*": 4, "CO2* + CH*": 1}, "formation_energy_eV": {"reaction": "2 CH4(g) + 2 H2O(g) → CHC(O)O* + 5.5 H2(g)", "rev-vdW-DF2": 2.2, "r²SCAN+rVV10": 2.37, "optB88-vdW": 2.12, "RPBE": 3.38, "range": "1.26 eV, 50% of their mean size (0.25 eV without RPBE)", "signs": "agree"}, "in_rev-vdW-DF2": {"bonded": "C to 2 Ir; O to 2 Ir", "bonds_to_the_slab_Å": {"C1–Ir(s)": [2.08, 2.08], "O4–Ir(s)": [2.1, 2.1]}, "own_bonds_Å": {"C1–H2": 1.1, "C1–C3": 1.48, "C3–O4": 1.43, "C3–O5": 1.2}, "bader_charge_e": -0.76, "bader_charges_e": {"C1": -0.26, "H2": 0.08, "C3": 1.41, "O4": -0.92, "O5": -1.06}, "work_function_eV": {"clean": 5.81, "with_it": 6.19}, "d_band_centre_of_the_bonded_atoms_when_clean_eV": -2.02, "largest_move_of_a_slab_atom_Å": 0.1, "wavenumbers_cm-1": "51 152 287 309 343 376 598 662 707 729 826 1017 1155 1733 3007", "poses_and_their_eV_above_it_on_the_structures_mesh": [["C to 2 Ir; O to 2 Ir", 0.0], ["C to 2 Ir; O to 1 Ir (×2)", 0.25]], "structure_Å": "C1 0.00 0.00 1.63; H2 0.00 -0.84 2.33; C3 0.00 1.28 2.38; O4 0.00 2.46 1.58; O5 0.00 1.41 3.57; Ir(s) -1.36 -0.18 0.06; Ir(s) 1.36 -0.18 0.06; Ir(s) -1.44 2.58 0.06; Ir(s) 1.44 2.58 0.06"}, "run_times": ["a search for a fragment's poses with the learned potential PET-MAD (85 atoms): 479 s on 16 vCPUs (AMD EPYC).", "relaxations with a learned potential, and not DFT (85 atoms): 14 s on one shared H100.", "rev-vdW-DF2 relaxation of a slab, 3 runs (80 to 85 atoms): 58 to 103 s each on 16 vCPUs (AMD EPYC, Intel Xeon).", "rev-vdW-DF2 single point on a slab, with a search for lower electronic states, 3 runs (80 to 85 atoms): 29 to 828 s each on 16 vCPUs (AMD EPYC, Intel Xeon).", "r²SCAN+rVV10 single point on a slab, with a search for lower electronic states, 2 runs (80 to 85 atoms): 193 to 237 s each on 16 vCPUs (AMD EPYC).", "optB88-vdW single point on a slab, with a search for lower electronic states, 2 runs (80 to 85 atoms): 49 to 74 s each on 16 vCPUs (AMD EPYC).", "RPBE single point on a slab, with a search for lower electronic states, 2 runs (80 to 85 atoms): 56 to 74 s each on 16 vCPUs (AMD EPYC).", "rev-vdW-DF2 force constants of an adsorbate by finite differences in the DFT code (85 atoms): 652 s on 16 vCPUs (AMD EPYC)."]}